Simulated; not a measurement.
{"formula": "LaPdAu2Zn2", "space_group": "Cmmm", "property": "electric field gradients and quadrupole couplings", "method": {"name": "r²SCAN", "program": "our DFT code", "known_error": "These runs use's own PAW data, which differ from the ground state's."}, "notes": ["The gradients are for atoms at rest. Vzz is the tensor's principal value of largest size. A coupling is the size of eQVzz/h, for the isotope's tabulated quadrupole moment Q (Stone, IAEA, INDC(NDS)-0833, 2021).", "Spin–orbit coupling is left out, which can move the gradients at and beside Au. In our tests it moved some heavy elements' by next to nothing, and Bi's in Bi₂Se₃ by over half."], "caution": "Some of these results are doubtful; see the notes after them.", "structure": {"cell": {"a": 5.351, "b": 9.684, "c": 4.436}, "sites": [["La", "2a", 0, 0, 0], ["Pd", "2c", 0.5, 0, 0.5], ["Au", "4i", 0, 0.3237, 0], ["Zn", "4f", 0.25, 0.25, 0.5]], "relaxed_in": "r²SCAN", "starting_structure": "a calculated one from the Open Quantum Materials Database"}, "values": {"sites": {"La": {"Vzz_1e21_V_per_m2": 16.4, "asymmetry": 0.14, "isotope": "139La", "quadrupole_coupling_size_MHz": 81.5, "highest_NQR_line_MHz": 17.4}, "Pd": {"Vzz_1e21_V_per_m2": 9.2, "asymmetry": 0.08, "isotope": "105Pd", "quadrupole_coupling_size_MHz": 147, "highest_NQR_line_MHz": 44.0}, "Au": {"Vzz_1e21_V_per_m2": -14.4, "asymmetry": 0.35, "Vzz_axis": "along c", "isotope": "197Au", "quadrupole_coupling_size_MHz": 190, "highest_NQR_line_MHz": 96.9}, "Zn": {"Vzz_1e21_V_per_m2": 5.85, "asymmetry": 0.16, "isotope": "67Zn", "quadrupole_coupling_size_MHz": 17.2, "highest_NQR_line_MHz": 5.15}}}, "ground_state": {"method": "r²SCAN", "program": "our DFT code", "energy_above_hull_meV_per_atom": 69, "magnetic_order": "none"}, "notes_on_the_results": {"notes": ["By Löwdin's projections in our DFT code, Au's d orbitals hold 9.67 electrons, and dxy + dx²−y² − (dxz + dyz)/2 − dz² is 0.00, with z along the axis of Vzz. These counts move charge from anions to cations, so they compare only between sites with like neighbours, and to about 0.03 electron. A positive imbalance makes Vzz more positive, but uneven p orbitals, which aren't counted, often outweigh it.", "The gradient at Pd is what is left of large parts that cancel. In our repeats of gradients over 0.3 × 10²¹ V/m² that passed our other checks, our DFT code's and VASP's sizes differed by over a quarter at 3 of 36 sites of Pd.", "The gradient at Au is less sure than the known error says. Those of linear gold(I) were 11 to 38% too small, and those of square-planar gold(III) up to 1.9 mm/s off, most of all where the measured one is near zero.", "At La, Pd and Zn, a coarser mesh of k-points may change the gradient by up to a quarter, or by 0.04 × 10²¹ V/m² where it is small."]}, "run_times": {"this_property": ["Our DFT code, r²SCAN single point with electric field gradients (6 atoms, 3,510 k-points): 3.2 min on 4 vCPUs (Intel Xeon).", "Our DFT code, r²SCAN single point with electric field gradients on a coarser k-mesh as a check (6 atoms, 1,728 k-points): 72 s on 4 vCPUs (Intel Xeon).", "Our DFT code, r²SCAN single point (6 atoms, 891 k-points): 32 s on 4 vCPUs (AMD EPYC).", "Together these used 20 vCPU-minutes."]}}